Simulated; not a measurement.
{"formula": "Ni2Ir2Cu", "space_group": "P-1", "property": "Bader charges", "method": {"name": "r²SCAN, with Bader's analysis of the density", "program": "our DFT code", "known_error": "In our tests on over 100 crystals, our DFT code's and VASP's mean charges of an element differed by 0.01 e in the median, and by about 0.3 e at most, in perchlorates, where our DFT code's match a calculation with all the electrons."}, "notes": ["Sites are numbered by element in the order of the structure's list, and are given only where an element's atoms differ by 0.05 e or more.", "A Bader charge is not an oxidation state: in a salt it's usually smaller, and in an alloy it also counts how the atoms share the space.", "Our own script averages the atoms' charges, and gives any maximum of the density on a bond between two like atoms of a non-metal or metalloid to those atoms.", "Electrons between the atoms, as in an electride, count as an atom's unless the density has a maximum there.", "The values leave out spin–orbit coupling."], "caution": "The crystal's structure or ground state is in some doubt; see the notes after the results.", "values": {"mean_charges_e": {"Ni": 0.19, "Ir": -0.28, "Cu": 0.18}, "charges_of_unlike_sites_e": {"Ir1": -0.22, "Ir2": -0.34}, "mean_basin_volumes_Å3": {"Ni": 10.1, "Ir": 15.3, "Cu": 10.4}}, "structure": {"cell": {"a": 4.484, "b": 4.526, "c": 6.761, "alpha": 109.16, "beta": 102.36, "gamma": 99}, "sites": [["Ni", "2i", 0.2444, 0.2025, 0.1548], ["Ni", "2i", 0.2528, 0.8081, 0.3554], ["Ir", "2i", 0.2481, 0.604, 0.95], ["Ir", "2i", 0.2497, 0.0008, 0.7481], ["Cu", "2i", 0.2546, 0.403, 0.5446]], "relaxed_in": "r²SCAN", "starting_structure": "a calculated one from the Alexandria database"}, "ground_state": {"method": "r²SCAN", "program": "our DFT code", "energy_above_hull_meV_per_atom": 58, "magnetic_order": "antiferromagnetic", "kind_of_order_is_decided_in_this_method": false}, "notes_on_the_results": {"notes": ["The remaining notes are on the crystal's structure and ground state.", "The magnetic order is undecided, since the lowest states are too close to rank with confidence. DFT often gives a metal weak moments that the real one lacks, so this one's may not be real.", "Spin–orbit coupling takes the ground state's largest spin moment from 0.39 to 0.23 μB."]}, "run_times": {"this_property": ["Our DFT code, r²SCAN single point with Bader charges (20 atoms, 480 k-points, spin-polarised): 3.3 min on 16 vCPUs (AMD EPYC)."]}}